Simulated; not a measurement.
{"formula": "Sr5Mg2Sb5F", "space_group": "Cmcm", "property": "Mössbauer parameters", "of": {"nucleus": "121Sb"}, "method": {"name": "r²SCAN+rVV10", "program": "dft", "known_error": "In our tests its isomer shifts missed 16 measured ones by 0.5 mm/s on average, and its quadrupole couplings missed 83 measured ones of various elements, three of them Sb's, by 10% in the median."}, "notes": ["The parameters are for atoms at rest. Velocities are for the γ ray of 37.13 keV. The coupling is eQVzz, for the ground level's tabulated quadrupole moment Q of −543 mb (Stone, IAEA, INDC(NDS)-0833, 2021). A site's number counts its element's sites in the structure's order.", "The isomer shift is against InSb, from the density at the nucleus by a straight line that is fitted to the measured shifts of 16 sites. In our tests that line put InSb itself at +0.47 mm/s, and not at zero. How well it ranks similar crystals hasn't been tested.", "Spin–orbit coupling is left out, which can move the gradients at and beside Sb. In our tests it moved some heavy elements' by next to nothing, and Bi's in Bi₂Se₃ by over half."], "caution": "The crystal's structure or ground state is in some doubt; see the notes after the results.", "values": {"sites": {"Sb1": {"isomer_shift_mm_per_s": 1.57, "quadrupole_coupling_mm_per_s": 3.53, "Vzz_1e21_V_per_m2": -8.04, "asymmetry": 0.75, "Vzz_axis": "along a"}, "Sb2": {"isomer_shift_mm_per_s": 1.51, "quadrupole_coupling_mm_per_s": 4.48, "Vzz_1e21_V_per_m2": -10.2, "asymmetry": 0.26, "Vzz_axis": "at 88° to its shortest bond (to Mg)"}, "Sb3": {"isomer_shift_mm_per_s": 0.62, "quadrupole_coupling_mm_per_s": -18.56, "Vzz_1e21_V_per_m2": 42.3, "asymmetry": 0.23, "Vzz_axis": "along c (towards a neighbouring Sb)"}}, "mean_isomer_shift_mm_per_s": 1.16}, "structure": {"cell": {"a": 4.774, "b": 22.218, "c": 14.769}, "sites": [["Sr", "4a", 0, 0, 0], ["Sr", "4c", 0, 0.0968, 0.25], ["Sr", "4c", 0, 0.8997, 0.25], ["Sr", "8f", 0, 0.2724, 0.1218], ["Mg", "8f", 0, 0.3672, 0.5841], ["Sb", "4c", 0, 0.7049, 0.25], ["Sb", "8f", 0, 0.1499, 0.516], ["Sb", "8f", 0, 0.4935, 0.6545], ["F", "4c", 0, 0.3451, 0.25]], "relaxed_in": "r²SCAN+rVV10", "starting_structure": "a guess, made by putting other elements into another crystal's structure, and relaxing or resizing it with learned potentials"}, "ground_state": {"method": "r²SCAN+rVV10", "program": "dft", "energy_above_hull_meV_per_atom": 0, "magnetic_order": "none"}, "notes_on_the_results": {"notes": ["By Löwdin's projections, Sb1's valence shell holds 1.51 s and 4.26 p electrons, of which the p orbital along the axis of Vzz holds 1.42 electrons, and the two across it 1.42 each on average; Sb2's valence shell holds 1.55 s and 4.34 p electrons, of which the p orbital along the axis of Vzz holds 1.48 electrons, and the two across it 1.43 each on average; Sb3's valence shell holds 1.54 s and 3.86 p electrons, of which the p orbital along the axis of Vzz holds 0.96 electrons, and the two across it 1.45 each on average. These counts move charge from anions to cations, so they compare only between sites with like neighbours, and to about 0.03 electron. In our tests such counts followed large changes of a gradient, but not always those of about 10%. In a few test crystals an s electron was worth about −19 mm/s of shift, and a p electron +1.", "The remaining notes are on the crystal's structure and ground state.", "The ground state's bands, in r²SCAN+rVV10, touch or overlap only slightly, and that functional can close a real gap."]}, "run_times": {"this_property": ["r²SCAN+rVV10 single point with electric field gradients, 2 runs (26 atoms): 30 s (80 k-points) and 39 s (144 k-points) on 16 vCPUs (AMD EPYC).", "r²SCAN+rVV10 single point (26 atoms, 144 k-points): 50 s on 16 vCPUs (AMD EPYC).", "Together these used 32 vCPU-minutes."]}}